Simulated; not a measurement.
{"formula": "LiTbW2O8", "space_group": "P2/c", "property": "relaxed structure and formation energy", "method": {"name": "r²SCAN", "program": "our DFT code", "known_error": "On compounds of trivalent lanthanides with 4f in the core in our tests, it missed measured volumes by 1.5% and five formation enthalpies by 0.1 eV per atom on average. Its competing phases and elements may have used any of our builds. Put on one zero, their energies agreed within 0.13 meV per atom in nine of ten, but about one magnetic run in fifty ended in another state."}, "notes": ["The values with spin–orbit coupling rest on a further run, with no atom moved. All the others leave it out. In our tests on six compounds, our DFT code and VASP differed by 0.01 eV per atom on average in the coupling's effect on the formation energy.", "The hull is built from a list of measured and predicted phases of these elements, in the same method. Most of those were relaxed by a learned potential and then loosely by DFT, which in a few left the potential's cell as it was.", "A label such as O1 counts that element's sites, in the structure's order.", "The formation energy is relative to bcc Li, hcp Tb (taken without spin, though weak 5d moments would lower that metal by about 20 meV per atom in r²SCAN with 4f frozen), bcc W and O₂ molecules.", "Tb is calculated as trivalent, with its 4f electrons held in the core, so their moment and levels are left out. Its PAW file is pslibrary's, regenerated with an added f projector that was set by agreement with VASP.", "Holding 4f in the core leaves false steps in formation energy from one lanthanide to the next. In our tests against measurement, and relative to La₂O₃, the sesquioxides in plain r²SCAN are bound too weakly by 0.4 eV for each Pr, 0.25 for Nd and 0.1 for Sm, and too strongly by up to 0.1 for Tb to Er and 0.2 for Tm. Gd's and Lu's, with 4f in the valence, are 0.15 and 0.2 too weak on that scale. The steps are smaller in alloys. The energy above the hull mostly cancels these steps. A frozen 4f shell overstates the lanthanides' contraction. In our r²SCAN tests against measured cells, insulators' volumes were typically 2% too large with Pr or Nd and 1 to 2% too small with Dy to Tm, against 0.5% too large with Y, La or Lu. Tb's filled 4f level can really lie above the anions' bands, and narrow the gap greatly. Tb₂O₃'s measured optical gap is 3.8 eV (quoted by Gillen et al., arXiv:1208.0503), while in our test HSE06 gave 5.1 with Tb's 4f shell frozen.", "The gap in r²SCAN is usually too narrow, unless a real 4f level lies inside it.", "Its values with spin–orbit coupling are our DFT code's without it, plus the changes that VASP finds in r²SCAN, since our DFT code can't add it with our PAW files that hold 4f electrons in the core."], "structure": {"cell": {"a": 4.991, "b": 5.835, "c": 10.866, "beta": 112.84}, "sites": [["Li", "2e", 0, 0.2485, 0.25], ["Tb", "2f", 0.5, 0.7994, 0.25], ["W", "4g", 0.2658, 0.3181, 0.0192], ["O", "4g", 0.1407, 0.3907, 0.5939], ["O", "4g", 0.2248, 0.1286, 0.1384], ["O", "4g", 0.2917, 0.1271, 0.8963], ["O", "4g", 0.3596, 0.4201, 0.3847]], "relaxed_in": "r²SCAN", "before_relaxation": {"source": "a calculated one from the Materials Project", "space_group": "P2/c", "cell": {"a": 5.138, "b": 5.879, "c": 11.005, "beta": 113.44}, "sites": [["Li", "2e", 0, 0.1931, 0.25], ["Tb", "2f", 0.5, 0.8066, 0.25], ["W", "4g", 0.2638, 0.3253, 0.0136], ["O", "4g", 0.1475, 0.3924, 0.5962], ["O", "4g", 0.2317, 0.1269, 0.1345], ["O", "4g", 0.2787, 0.1271, 0.8878], ["O", "4g", 0.3524, 0.413, 0.3885]]}}, "values": {"formation_energy_eV_per_atom": -2.752, "energy_above_hull_meV_per_atom": 0, "band_gap_eV": 4.05, "gap_is_direct": false, "least_direct_gap_eV": 4.15, "density_g_per_cm3": 7.53, "volume_Å3_per_atom": 12.15, "magnetic_order_without_4f_moments": "none", "formation_energy_with_spin_orbit_eV_per_atom": -2.73, "band_gap_with_spin_orbit_eV": 4.0, "least_direct_gap_with_spin_orbit_eV": 4.1, "dimensions_of_bonding": 3, "is_polar": false, "nearest_neighbours_Å": {"W–O": 1.77, "Li–O": 2.07, "Tb–O": 2.23}, "neighbours": {"Li": "6 O (2 at 2.07, 2 at 2.08 and 2 at 2.77 Å) [2 more O at 2.95 Å]", "Tb": "8 O (6 at 2.23 to 2.40 and 2 at 2.89 Å) [distorted TbO₈ triangular dodecahedron]", "W": "6 O at 1.77 to 2.28 Å [WO₆ octahedron, uneven bonds, angles 71 to 106°]", "O1": "2 W at 1.97 and 2.08 Å and 1 Tb at 2.23 Å", "O2": "1 W at 1.77 Å, 1 Li at 2.07 Å and 1 Tb at 2.40 Å", "O3": "1 W at 1.78 Å, 1 Tb at 2.25 Å and 1 Li at 2.77 Å", "O4": "2 W at 1.85 and 2.28 Å, 1 Li at 2.08 Å and 1 Tb at 2.89 Å"}, "shortest_distances_of_other_pairs_Å": {"Li–W": 3.29, "W–W": 3.29, "Tb–W": 3.61, "Li–Tb": 3.62}, "lowest_mixture_of_other_formulas": [{"formula": "Tb2W3O12", "space_group": "C2/c", "share_of_atoms": 0.708, "formation_energy_eV_per_atom": -2.878, "structure_is_from": "the Materials Project"}, {"formula": "Li2WO4", "space_group": "R-3", "share_of_atoms": 0.292, "formation_energy_eV_per_atom": -2.422, "structure_is_from": "the Materials Project"}], "energy_above_that_mixture_meV_per_atom": -7}, "notes_on_the_results": {"notes": ["DFT reaches this structure both by itself and after a learned potential has taken the relaxation's first steps. No distortion of lower symmetry was looked for, except any that an order of spins or orbitals brings, so the crystal may be unstable against one.", "Through its 6 O, Li shares edges with 2 Tb, and corners with 2 Tb and 8 W. Through its 8 O, Tb shares edges with 2 Li and 4 W, and corners with 2 Li and 4 W. Through its 6 O, W shares edges with 2 Tb and 2 W, and corners with 4 Li and 2 Tb.", "Another structure of this formula, one built by analogy with a form of LiSmW₂O₈, in space group P-1, lies 3 meV per atom above the crystal, which counts as a tie, and its volume is about 2% larger.", "No moments survive from a start with parallel spins.", "The band gap is indirect, from the zone-boundary point k = (0.5, 0, 0) to the zone-boundary point k = (0, 0.5, 0). The least direct gap lies at the zone-boundary point k = (0, 0.5, 0). Here k is in the reciprocal axes of the conventional cell.", "In VASP's r²SCAN, the gap with spin–orbit coupling is 4.01 eV, against 4.05 eV without it."]}, "run_times": {"relaxation_and_ground_state": ["The learned potential PET-OMat, first guess at the structure, which DFT may not use (24 atoms): 13 s on 4 vCPUs (Intel Xeon).", "Our DFT code, r²SCAN single point (24 atoms, 36 k-points, spin-polarised): 19 s on 4 vCPUs (Intel Xeon).", "Our DFT code, r²SCAN single point, 2 runs (24 atoms): 11 s (36 k-points, spin-polarised) and 12 s (140 k-points) on 16 vCPUs (Intel Xeon).", "Our DFT code, r²SCAN relaxation, 2 runs (24 atoms): 15 s (24 k-points, 8 steps) and 26 s (36 k-points, 10 steps) on 16 vCPUs (Intel Xeon).", "Our DFT code, r²SCAN single point with band energies, 2 runs (24 atoms, 36 k-points): 8 s (bands at 31 k-points) and 24 s (bands at 95 k-points) on 16 vCPUs (Intel Xeon).", "Our DFT code, r²SCAN single point with band energies (24 atoms, 36 k-points, bands at 10 k-points): 15 s on 4 vCPUs (Intel Xeon)."]}}